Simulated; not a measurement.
{"formula": "Ni5Pt", "space_group": "Cm", "property": "orbital make-up of the electronic states", "method": {"name": "r²SCAN, with Löwdin's projections of the states", "program": "our DFT code", "known_error": "In our tests on 61 crystals, our DFT code and VASP agreed within 0.05 eV on a centre and 1 point on a share nine times in ten, but another choice of orbitals often changes a share by 10 to 60% of itself, and typically moves a centre by 0.1 eV, or by 0.3 for an early metal's d and 0.7 for a metal's p."}, "notes": ["Our DFT code projects the states on free atoms' orbitals, made orthogonal by Löwdin's method, and our own script averages over energy, so counts and shares are approximate.", "A shell's centre is the mean energy of the middle 80% of its filled states, over all its element's atoms, and its marks are the means around their 10% and 90% points. Its count includes its share of the bonds, so a formally empty shell has one too.", "Energies are from the Fermi level, and states are counted down to −12 eV. A shell may have gaps between its marks, so its centre is a mean and needn't be a level. Weight in a distant band can pull a mark far out, and the centre too.", "Densities of states are of both spins, and are converged to about 5%, except beside narrow peaks and in dips. Those at the Fermi level are averaged over about 0.1 eV, so beside a steep edge they take in its tail.", "The rest of the states lies in shells that aren't named, such as most elements' outer s, or in no orbital, as between the atoms. Most metals' empty p shells aren't projected on, so their neighbours' counts and shares take in part of that weight.", "These states are calculated without spin–orbit coupling, which would split Pt 5d.", "The remaining notes are on the crystal's structure and ground state.", "r²SCAN can give a metal moments that are too large, or that the real one lacks, and can choose the wrong order."], "caution": "The crystal's structure or ground state is in some doubt; see the notes after the results.", "structure": {"cell": {"a": 9.32, "b": 2.591, "c": 5.962, "beta": 106.33}, "sites": [["Ni", "2a", 0, 0, 0], ["Ni", "2a", 0.0489, 0, 0.5748], ["Ni", "2a", 0.343, 0, 0.6491], ["Ni", "2a", 0.3891, 0, 0.2665], ["Ni", "2a", 0.6694, 0, 0.3304], ["Pt", "2a", 0.7163, 0, 0.9209]], "relaxed_in": "r²SCAN", "starting_structure": "a calculated one from the Alexandria database"}, "values": {"filled_shells": {"Ni 3d": {"electrons_per_atom": 8.8, "centre_eV": -2.2, "lower_mark_eV": -4.2, "upper_mark_eV": -0.6}, "Pt 5d": {"electrons_per_atom": 9.0, "centre_eV": -4.14, "lower_mark_eV": -6.3, "upper_mark_eV": -1.0}}, "states_at_the_fermi_level_per_eV_per_atom": 1.18, "mean_states_per_eV_per_atom_in_ranges_from_the_fermi_level": {"−1.5 to 0 eV": 1.86, "−0.3 to 0 eV": 1.38, "0 to 0.3 eV": 1.29, "0 to 1.5 eV": 0.68}, "shares_at_the_fermi_level_percent": {"Ni 3d": 84, "Pt 5d": 8, "the rest": 8}, "states_at_the_fermi_level_per_eV_per_atom_of_its_element": {"Ni 3d": 1.19, "Pt 5d": 0.58}}, "ground_state": {"method": "r²SCAN", "program": "our DFT code", "energy_above_hull_meV_per_atom": 77, "magnetic_order": "ferromagnetic"}, "notes_on_the_results": {"notes": ["Within 1.5 eV of the Fermi level the density of states, per eV and atom and averaged over about 0.1 eV, is highest (2.82) at −1.15 eV. Within 1.5 eV of the Fermi level it is lowest (0.28) at the upper end of that range.", "The remaining notes are on the crystal's structure and ground state.", "Another structure of this formula, one from Alexandria in space group Cmmm, lies 69 meV per atom below the crystal."]}, "run_times": {"this_property": ["Our DFT code, r²SCAN single point with density of states (6 atoms, 1,176 k-points, 8,112-point k-mesh for the density of states, spin-polarised): 3.2 min on 16 vCPUs (AMD EPYC)."]}}